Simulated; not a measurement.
{"formula": "SrNiRhAs2", "space_group": "I-4m2", "property": "relaxed structure and formation energy", "method": {"name": "r²SCAN", "program": "dft", "known_error": "On compounds other than oxides and halides in our tests, it missed measured formation enthalpies by 0.06 eV per atom and volumes by 1.6% on average. Its competing phases and elements may have used any of our builds. Put on one zero, their energies agreed within 0.13 meV per atom in nine of ten, but about one magnetic run in fifty ended in another state."}, "notes": ["A learned potential took the relaxation's first steps, and DFT finished it. No distortion of lower symmetry was looked for, except any that an order of spins or orbitals brings, so the crystal may be unstable against one.", "The hull is built from a list of measured and predicted phases of these elements, in the same method. Most of those were relaxed by a learned potential and then loosely by DFT, which in a few left the potential's cell as it was.", "In our tests the cohesive energies of 22 transition metals missed by 0.4 eV per atom on average, and a compound carries its elements' errors in proportion.", "The states at the Fermi level are averaged over about 0.1 eV."], "values": {"formation_energy_eV_per_atom": -0.765, "energy_above_hull_meV_per_atom": 44, "cohesive_energy_eV_per_atom": 4.29, "band_gap_eV": 0.0, "states_at_fermi_level_per_eV_per_atom": 0.74, "unenhanced_sommerfeld_coefficient_mJ_per_K2_per_mol_of_atoms": 1.75, "density_g_per_cm3": 6.84, "volume_Å3_per_atom": 19.37, "magnetic_order": "none", "dimensions_of_bonding": 3, "is_polar": false, "nearest_neighbours_Å": {"Ni–As": 2.4, "Rh–As": 2.4, "Sr–As": 3.33}, "neighbours": {"Sr": "8 As at 3.33 Å [distorted SrAs₈ cube]", "Ni": "4 As at 2.40 Å and 4 Rh at 2.90 Å [NiAs₄ tetrahedron, angles 106 to 118°]", "Rh": "4 As at 2.40 Å and 4 Ni at 2.90 Å [RhAs₄ tetrahedron, angles 106 to 118°]", "As": "2 Ni at 2.40 Å, 2 Rh at 2.40 Å and 4 Sr at 3.33 Å"}, "shortest_distances_of_other_pairs_Å": {"Sr–Ni": 3.53, "Sr–Rh": 3.53}, "lowest_mixture_of_other_formulas": [{"formula": "SrNi2As2", "space_group": "I4/mmm", "share_of_atoms": 0.5, "formation_energy_eV_per_atom": -0.729, "structure_is_from": "the Materials Project"}, {"formula": "SrRh2As2", "space_group": "I4/mmm", "share_of_atoms": 0.5, "formation_energy_eV_per_atom": -0.89, "structure_is_from": "the Materials Project"}], "energy_above_that_mixture_meV_per_atom": 44}, "structure": {"cell": {"a": 4.106, "c": 11.486}, "sites": [["Sr", "2a", 0, 0, 0], ["Ni", "2c", 0, 0.5, 0.25], ["Rh", "2d", 0, 0.5, 0.75], ["As", "4e", 0, 0, 0.3582]], "relaxed_in": "r²SCAN", "before_relaxation": {"source": "a calculated one from the Open Quantum Materials Database", "space_group": "I-4m2", "cell": {"a": 4.161, "c": 11.407}, "sites": [["Sr", "2a", 0, 0, 0], ["Ni", "2c", 0, 0.5, 0.25], ["Rh", "2d", 0, 0.5, 0.75], ["As", "4e", 0, 0, 0.3624]]}}, "notes_on_the_results": {"notes": ["Through its 8 As, Sr shares faces with 4 Sr, edges with 4 Sr, 4 Ni and 4 Rh, and corners with 8 Ni and 8 Rh. Through its 4 As, Ni shares edges with 4 Sr and 4 Rh, and corners with 8 Sr and 4 Ni (Ni–As–Ni 118°). Through its 4 As, Rh shares edges with 4 Sr and 4 Ni, and corners with 8 Sr and 4 Rh (Rh–As–Rh 118°).", "The formation energy is relative to fcc Sr (ferromagnetic in r²SCAN, unlike the real metal; the moments lower that metal by about 8 meV per Sr atom), ferromagnetic fcc Ni, fcc Rh and black As (not its usual form).", "Another structure of this formula, one built by analogy with a form of LaNiRhAs₂, in space group P4/nmm, lies 38 meV per atom below the crystal. That structure has a formation energy of −0.804 eV per atom and 17.7 Å³ per atom, and is listed with 10 atoms in its primitive cell. On its own mesh of k-points, that structure's gap is zero in r²SCAN.", "No lower state came from starting with parallel or opposed spins. The first, coarse run had moments, which died in the relaxation."]}, "run_times": {"relaxation_and_ground_state": ["The learned potential PET-OMat, first guess at the structure, which DFT may not use (5 atoms): 12 s on 4 vCPUs (AMD EPYC).", "r²SCAN single point, 10 runs: from 6 s (5 atoms, 392 k-points, light settings) to 44 s (10 atoms, 200 k-points, spin-polarised, light settings) on 4 vCPUs (Intel Xeon), summing to 3.4 min.", "r²SCAN single point (10 atoms, 288 k-points, spin-polarised, light settings): 19 s on 16 vCPUs (AMD EPYC).", "r²SCAN relaxation, 2 runs (5 atoms, 400 k-points, spin-polarised, 5 steps): 44 to 58 s each on 4 vCPUs (Intel Xeon).", "r²SCAN single point with band energies (5 atoms, 512 k-points, bands at 187 k-points): 17 s on 4 vCPUs (Intel Xeon).", "Together these used 27 vCPU-minutes."]}}